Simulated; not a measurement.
{"formula": "MgPt12B4", "space_group": "Im-3", "property": "electric field gradients and quadrupole couplings", "method": {"name": "r²SCAN", "program": "dft", "known_error": "These runs use's own PAW data, which differ from the ground state's."}, "notes": ["The gradients are for atoms at rest. Vzz is the tensor's principal value of largest size. A coupling is the size of eQVzz/h, for the isotope's tabulated quadrupole moment Q (Stone, IAEA, INDC(NDS)-0833, 2021).", "Spin–orbit coupling is left out, which can move the gradients at and beside Pt. In our tests it moved some heavy elements' by next to nothing, and Bi's in Bi₂Se₃ by over half.", "We haven't compared a gradient at Pt with measurement, so the known error doesn't cover it."], "caution": "Some of these results are doubtful; see the notes after them.", "structure": {"cell": {"a": 7.823}, "sites": [["Mg", "2a", 0, 0, 0], ["Pt", "24g", 0, 0.1745, 0.3194], ["B", "8c", 0.25, 0.25, 0.25]], "relaxed_in": "r²SCAN", "starting_structure": "a calculated one from the Alexandria database"}, "values": {"sites": {"Mg": {"Vzz_1e21_V_per_m2": 0.0}, "Pt": {"Vzz_1e21_V_per_m2": -6.49, "asymmetry": 0.64, "Vzz_axis": "at 72° to its shortest bond (to B)"}, "B": {"Vzz_1e21_V_per_m2": 0.07, "asymmetry": 0.0, "isotope": "11B", "quadrupole_coupling_size_MHz": 0.065, "highest_NQR_line_MHz": 0.032}}}, "ground_state": {"method": "r²SCAN", "program": "dft", "energy_above_hull_meV_per_atom": 83, "magnetic_order": "none"}, "notes_on_the_results": {"notes": ["By Löwdin's projections in the DFT code, Pt's d orbitals hold 8.97 electrons, and dxy + dx²−y² − (dxz + dyz)/2 − dz² is −0.12, with z along the axis of Vzz. These counts move charge from anions to cations, so they compare only between sites with like neighbours, and to about 0.03 electron. A positive imbalance makes Vzz more positive, but uneven p orbitals, which aren't counted, often outweigh it.", "The gradient at Pt is what is left of large parts that cancel.", "At B, a coarser mesh of k-points may change the gradient by up to a quarter, or by 0.04 × 10²¹ V/m² where it is small.", "The remaining notes are on the crystal's structure and ground state.", "Spin–orbit coupling takes the ground state's density of states at the Fermi level from 0.42 to 0.54 per eV per atom."]}, "run_times": {"this_property": ["r²SCAN single point with electric field gradients (17 atoms, 864 k-points): 26 s on 4 vCPUs (Intel Xeon).", "r²SCAN single point with electric field gradients on a coarser k-mesh as a check (17 atoms, 8×8×8 k-mesh): 16 s on 4 vCPUs (AMD EPYC).", "r²SCAN single point (17 atoms, 8×8×8 k-mesh): 49 s on 4 vCPUs (Intel Xeon).", "Together these used 6.1 vCPU-minutes."]}}